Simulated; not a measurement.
{"formula": "Cr2ZnN", "space_group": "R3m", "property": "relaxed structure and formation energy", "method": {"name": "r²SCAN", "program": "dft", "known_error": "On magnetic metals in our tests, it missed measured formation enthalpies by 0.08 eV per atom and volumes by 2% on average. Its competing phases and elements may have used any of our builds. Put on one zero, their energies agreed within 0.13 meV per atom in nine of ten, but about one magnetic run in fifty ended in another state."}, "notes": ["A learned potential took the relaxation's first steps, and DFT finished it. No distortion of lower symmetry was looked for, except any that an order of spins or orbitals brings, so the crystal may be unstable against one.", "The hull is built from a list of measured and predicted phases of these elements, in the same method. Most of those were relaxed by a learned potential and then loosely by DFT, which in a few left the potential's cell as it was.", "In our tests the cohesive energies of 22 transition metals missed by 0.4 eV per atom on average, and a compound carries its elements' errors in proportion.", "The states at the Fermi level are averaged over about 0.1 eV.", "A label such as Cr1 counts that element's sites, in the structure's order.", "Our list of phases has no other structure of this formula, so none was compared.", "A non-collinear magnetic order, of which none was calculated, may be lower.", "r²SCAN can give a metal moments that are too large, or that the real one lacks, and can choose the wrong order.", "r²SCAN puts the magnetic metals Cr, Fe and Co too low in energy beside many of their compounds, so this crystal's energy above the hull may be too high."], "structure": {"cell": {"a": 2.799, "c": 20.33}, "sites": [["Cr", "3a", 0, 0, 0], ["Cr", "3a", 0, 0, 0.216], ["Zn", "3a", 0, 0, 0.4405], ["N", "3a", 0, 0, 0.6081]], "relaxed_in": "r²SCAN", "before_relaxation": {"source": "a calculated one from the Alexandria database", "space_group": "R3m", "cell": {"a": 2.79, "c": 19.513}, "sites": [["Cr", "3a", 0, 0, 0], ["Cr", "3a", 0, 0, 0.2222], ["Zn", "3a", 0, 0, 0.4442], ["N", "3a", 0, 0, 0.6111]]}}, "values": {"formation_energy_eV_per_atom": -0.348, "energy_above_hull_meV_per_atom": 126, "cohesive_energy_eV_per_atom": 3.66, "band_gap_eV": 0.0, "states_at_fermi_level_per_eV_per_atom": 0.21, "unenhanced_sommerfeld_coefficient_mJ_per_K2_per_mol_of_atoms": 0.5, "density_g_per_cm3": 6.62, "volume_Å3_per_atom": 11.5, "magnetic_order": "antiferromagnetic", "kind_of_order_is_decided_in_this_method": true, "net_moment_μB_per_formula_unit": 0.0, "dimensions_of_bonding": 3, "is_polar": true, "nearest_neighbours_Å": {"Cr–N": 2.01, "Cr–Zn": 2.71}, "neighbours": {"Cr1": "3 N at 2.01 Å, 3 Zn at 2.71 Å and 9 Cr (6 at 2.80 and 3 at 2.88 Å)", "Cr2": "3 N at 2.01 Å, 3 Zn at 2.74 Å and 9 Cr (6 at 2.80 and 3 at 2.88 Å)", "Zn": "6 Cr (3 at 2.71 and 3 at 2.74 Å) and 6 Zn at 2.80 Å [anticuboctahedron]", "N": "6 Cr at 2.01 Å [NCr₆ octahedron]"}, "lowest_mixture_of_other_formulas": [{"formula": "CrN", "space_group": "Fm-3m", "share_of_atoms": 0.5, "formation_energy_eV_per_atom": -0.862, "structure_is_from": "the Materials Project"}, {"formula": "CrZn2", "space_group": "P6_3/mmc", "share_of_atoms": 0.375, "formation_energy_eV_per_atom": -0.114, "structure_is_by_analogy": true}, {"formula": "Cr", "share_of_atoms": 0.125}], "energy_above_that_mixture_meV_per_atom": 126}, "notes_on_the_results": {"notes": ["Through its 3 N, each Cr shares edges with 3 Cr, and corners with 9 Cr (Cr–N–Cr 88 to 180°). That count leaves out Zn.", "The formation energy is relative to antiferromagnetic bcc Cr, hcp Zn and N₂ molecules.", "In its magnetic order, a distortion strains the crystal by up to 0.9% and shifts atoms by up to 0.06 Å, which is averaged out in the structure that is given. Before that averaging, Cr2 has 3 N (1 at 1.99, 1 at 2.00 and 1 at 2.05 Å); Cr1 has 3 N (1 at 1.99, 1 at 2.00 and 1 at 2.03 Å).", "It has no gap, as the valence and conduction bands overlap, by at least 0.24 eV."]}, "run_times": {"relaxation_and_ground_state": ["The learned potential PET-OMat, first guess at the structure, which DFT may not use (4 atoms): 9 s on 4 vCPUs (AMD EPYC).", "r²SCAN single point, 16 runs: from 5 s (4 atoms, 968 k-points, light settings) to 18 s (8 atoms, 484 k-points, spin-polarised, light settings) on 4 vCPUs (Intel Xeon), summing to 3.0 min.", "r²SCAN single point, 15 runs (spin-polarised): from 4 s (8 atoms, 484 k-points, light settings) to 56 s (16 atoms, 490 k-points) on 16 vCPUs, summing to 3.4 min.", "r²SCAN relaxation, with its SCF unconverged (4 atoms, 1,024 k-points, spin-polarised): 2.7 min on 4 vCPUs (Intel Xeon).", "r²SCAN relaxation (4 atoms, 1,024 k-points, spin-polarised, 10 steps): 94 s on 16 vCPUs (Intel Xeon).", "r²SCAN relaxation, 6 runs (spin-polarised): from 11 s (8 atoms, 384 k-points, 8 steps) to 58 s (16 atoms, 192 k-points, 7 steps) on 16 vCPUs, summing to 2.6 min.", "r²SCAN single point with band energies, 3 runs (16 atoms, 490 k-points, spin-polarised): from 55 s (bands at 15 k-points) to 88 s (bands at 344 k-points) on 16 vCPUs (Intel Xeon), summing to 3.4 min.", "Together these used 3.3 vCPU-hours."]}}